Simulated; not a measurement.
{"formula": "K4SnSe4", "space_group": "Pnma", "property": "effective masses", "method": {"name": "r²SCAN+rVV10 without spin–orbit coupling or phonons, as the bare bands' conductivity masses, averaged over each edge's carriers at 300 K", "program": "The DFT code and BoltzTraP2 26.3.1", "known_error": "We have no test on bands as narrow as its holes', whose masses depend strongly on the functional, and whose real carriers often hop as small polarons, while in our tests the electrons' masses of 12 semiconductors were 8% off HSE06's."}, "notes": ["A carrier's mass is the harmonic mean over directions.", "The distance to the next band is the least at one k-point, among the states within 0.1 eV of the edge.", "Spin–orbit coupling on its heavy atoms can change the masses markedly.", "The remaining notes are on the crystal's structure and ground state.", "The gap in r²SCAN+rVV10 is typically 20 to 30% too narrow, by our tests."], "caution": "The crystal's structure or ground state is in some doubt; see the notes after the results.", "values": {"electron_mass_mₑ": 0.41, "electron_masses_by_direction_mₑ": {"along c": 0.4, "along a": 0.41, "along b": 0.41}, "electron_density_of_states_mass_mₑ": 0.39, "effective_density_of_conduction_states_at_300_K_per_cm3": 6e+18, "conduction_bottom_at": "Γ", "distance_to_the_next_conduction_band_eV": 0.35, "hole_mass_mₑ": 3.2, "hole_masses_by_direction_mₑ": {"along a": 1.8, "along b": 4.8, "along c": 5.9}, "hole_density_of_states_mass_mₑ": 3.8, "effective_density_of_valence_states_at_300_K_per_cm3": 1.9e+20, "valence_top_at": "Γ", "distance_to_the_next_valence_band_eV": 0.0}, "structure": {"cell": {"a": 14.338, "b": 10.193, "c": 8.368}, "sites": [["K", "4a", 0, 0, 0], ["K", "4c", 0.0791, 0.25, 0.4903], ["K", "8d", 0.2238, 0.5492, 0.342], ["Sn", "4c", 0.3339, 0.25, 0.2398], ["Se", "4c", 0.17, 0.25, 0.1194], ["Se", "4c", 0.3245, 0.25, 0.5439], ["Se", "8d", 0.0826, 0.5475, 0.6469]], "relaxed_in": "r²SCAN+rVV10", "starting_structure": "a calculated one from the Materials Project"}, "ground_state": {"method": "r²SCAN+rVV10", "program": "dft", "energy_above_hull_meV_per_atom": 0, "magnetic_order": "none"}, "notes_on_the_results": {"notes": ["The remaining notes are on the crystal's structure and ground state.", "Learned potentials relaxed some other structures of this formula and put them higher, and DFT didn't calculate them, so one may still be lower."]}, "run_times": {"this_property": ["r²SCAN+rVV10 single point with band energies, 6 runs (36 atoms, 8 k-points): from 21 s (bands at 16 k-points) to 3.8 min (bands at 320 k-points) on 16 vCPUs (AMD EPYC), summing to 11 min.", "BoltzTraP2, band interpolation and Boltzmann transport (36 atoms, 14 bands, 342 irreducible k-points): 8 s on 4 vCPUs (AMD EPYC).", "Together these used 2.8 vCPU-hours."]}}